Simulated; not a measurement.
{"formula": "Sn2Nb2O7", "space_group": "C2/m", "property": "relaxed structure and formation energy", "method": {"name": "r²SCAN", "program": "dft", "known_error": "On oxides and halides in our tests, it missed measured formation enthalpies by 0.07 eV per atom and volumes by 1% on average. Its competing phases and elements may have used any of our builds. Put on one zero, their energies agreed within 0.13 meV per atom in nine of ten, but about one magnetic run in fifty ended in another state."}, "notes": ["A learned potential took the relaxation's first steps, and DFT finished it. No distortion of lower symmetry was looked for, except any that an order of spins or orbitals brings, so the crystal may be unstable against one.", "The values with spin–orbit coupling rest on a further run, with no atom moved. All the others leave it out.", "The hull is built from a list of measured and predicted phases of these elements, in the same method. Most of those were relaxed by a learned potential and then loosely by DFT, which in a few left the potential's cell as it was.", "In our tests the cohesive energies of 22 transition metals missed by 0.4 eV per atom on average, and a compound carries its elements' errors in proportion.", "A label such as O1 counts that element's sites, in the structure's order.", "The formation energy is relative to grey Sn, bcc Nb and O₂ molecules.", "The gap in r²SCAN is typically 20 to 30% too narrow, by our tests."], "values": {"formation_energy_eV_per_atom": -2.271, "energy_above_hull_meV_per_atom": 100, "cohesive_energy_eV_per_atom": 5.84, "band_gap_eV": 1.92, "gap_is_direct": false, "least_direct_gap_eV": 2.13, "density_g_per_cm3": 5.66, "volume_Å3_per_atom": 14.29, "magnetic_order": "none", "formation_energy_with_spin_orbit_eV_per_atom": -2.266, "band_gap_with_spin_orbit_eV": 1.91, "least_direct_gap_with_spin_orbit_eV": 2.11, "dimensions_of_bonding": 3, "is_polar": false, "nearest_neighbours_Å": {"Nb–O": 1.84, "Sn–O": 2.19}, "neighbours": {"Sn": "6 O (2 at 2.19, 2 at 2.37 and 2 at 2.88 Å) [2 more O at 3.32 Å]", "Nb": "6 O (4 at 1.84 to 1.94 and 2 at 2.53 Å)", "O1": "2 Nb at 1.94 Å (180° apart)", "O2": "1 Nb at 1.92 Å and 2 Sn at 2.19 Å", "O3": "2 Nb at 1.84 and 2.53 Å and 2 Sn at 2.37 and 2.88 Å"}, "shortest_distances_of_other_pairs_Å": {"Sn–Sn": 3.4, "Nb–Nb": 3.61, "Sn–Nb": 3.71}, "lowest_mixture_of_other_formulas": [{"formula": "SnNb2O6", "space_group": "C2/c", "share_of_atoms": 0.818, "formation_energy_eV_per_atom": -2.587, "structure_is_from": "the Materials Project"}, {"formula": "SnO2", "space_group": "P4_2/mnm", "share_of_atoms": 0.136, "formation_energy_eV_per_atom": -1.869, "structure_is_from": "the Materials Project"}, {"formula": "Sn", "share_of_atoms": 0.045}], "energy_above_that_mixture_meV_per_atom": 100}, "measured": ["Measured on Sn2Nb2O7 (pyrochlore, Fd-3m): band gap 2.4 eV."], "structure": {"cell": {"a": 8.043, "b": 7.209, "c": 5.433, "beta": 93.94}, "sites": [["Sn", "4g", 0, 0.2641, 0], ["Nb", "4i", 0.2417, 0, 0.5007], ["O", "2c", 0, 0, 0.5], ["O", "4i", 0.3871, 0, 0.7972], ["O", "8j", 0.1977, 0.3111, 0.7021]], "relaxed_in": "r²SCAN", "before_relaxation": {"source": "a calculated one from the Alexandria database", "space_group": "C2/m", "cell": {"a": 8.122, "b": 7.614, "c": 5.474, "beta": 94.7}, "sites": [["Sn", "4g", 0, 0.271, 0], ["Nb", "4i", 0.2417, 0, 0.49], ["O", "2c", 0, 0, 0.5], ["O", "4i", 0.3878, 0, 0.7899], ["O", "8j", 0.2033, 0.3158, 0.7095]]}}, "notes_on_the_results": {"notes": ["Through its 6 O, Sn shares edges with 3 Sn and 2 Nb, and corners with 6 Nb. Through its 6 O, Nb shares edges with 2 Sn and 2 Nb, and corners with 6 Sn and 1 Nb (Nb–O–Nb 180°).", "The strongest bonds, judged by their lengths, form a three-dimensional network, which would be layers without the Nb–O bonds of 2.53 Å or more.", "Another structure of this formula, one from the Materials Project in space group Fd-3m, lies 44 meV per atom above the crystal.", "No moments survive from a start with parallel spins.", "The band gap is indirect, from the zone-boundary point k = (0, 0, 0.5) to a point near k = (0.38, 0, 0.2). The least direct gap lies at a point near k = (0.41, 0, 0.35). Here k is in the reciprocal axes of the conventional cell."]}, "run_times": {"relaxation_and_ground_state": ["The learned potential PET-MAD, first guess at the structure, which DFT may not use (11 atoms): 13 s on 4 vCPUs (Intel Xeon).", "r²SCAN single point, 3 runs (11 atoms): from 5 s (36 k-points) to 17 s (250 k-points) on 4 vCPUs, summing to 29 s.", "r²SCAN relaxation (11 atoms, 72 k-points, 7 steps): 9 s on 4 vCPUs (Intel Xeon 6975P-C).", "r²SCAN single point with band energies, 3 runs (11 atoms, 72 k-points): from 4 s (bands at 15 k-points) to 11 s (bands at 131 k-points) on 4 vCPUs, summing to 23 s.", "r²SCAN+SOC single point with band energies (11 atoms, 36 k-points, bands at 12 k-points): 22 s on 4 vCPUs (Intel Xeon Platinum 8375C).", "Together these used 6.4 vCPU-minutes."]}}